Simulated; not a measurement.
{"property": "capture of carriers at a defect's level", "host": "β-Ga₂O₃", "formula": "Ga2O3", "space_group": "C2/m", "defect": "Cl on a site of O next to Li on a site of Ga", "symbol": "Cl_O–Li_Ga", "level": "(0/-1)", "lies_on": "site 1 of Ga's 2 kinds (4 O at a mean 1.84 Å in the crystal) and site 1 of O's 3 kinds (3 Ga at a mean 1.91 Å in the crystal)", "series": ["Capture at the levels of Cl_O–Li_Ga in β-Ga₂O₃", "Capture at the (0/-1) level of Cl_O in β-Ga₂O₃, alone and with a neighbouring defect", "Capture at the (0/-1) level of Li_Ga in β-Ga₂O₃, alone and with a neighbouring defect"], "method": "Every value is calculated by DFT, and not measured, in our plane-wave PAW DFT code. Each is under its method's name: the screened hybrid HSE06; DD-r²SCAN, which is r²SCAN with a share of 1/ε∞ = 0.265 of unscreened exact exchange; the middle-range hybrid HISS; or plain r²SCAN, whose gap is too narrow. The cell has 170 sites, on r²SCAN's lattice, with one mean-value k-point and smooth cutoffs centred on 510 eV (HSE06 and HISS) and 540 eV (DD-r²SCAN and r²SCAN). Each charge's start came from a search of many sites, shapes and spins in r²SCAN and HSE06, on an earlier build. HSE06 relaxed those starts. To find two states that a downhill path joins, one charge's structure is then given the other charge and relaxed. Each method relaxed both states at those spins, and followed each along the line through the minima, with closed shells kept unpolarised. Lower electronic states were searched for at both minima's structures, and not at the other points. The points take a looser SCF tolerance than the default, which moved a test's energy by under 0.2 meV. Where the carrier leaves its orbital on the defect, the difference of the two curves is extended as a straight line. Levels have Kumagai and Oba's correction (Phys. Rev. B 89, 195205), and count from that method's own band edges. The ions beyond the cell are added, as a second vibration that a point charge displaces, to the relaxation energies, Huang–Rhys factors, light, barriers and cross-sections. Cross-sections follow Alkauskas, Yan and Van de Walle (Phys. Rev. B 90, 075202), on each method's anharmonic curves. All take HSE06's electron–phonon coupling with the bands within 26 meV of the edge, uncorrected for the cell's charge, and a point charge's Sommerfeld factor at HSE06's harmonic mean mass. That analysis is by our own code. There is no spin–orbit coupling, dispersion term, vibrational entropy or narrowing of the gap by vibrations.", "lab_check": {"result": "This kind missed most of the marks that were set before it was compared with measurements. Only its levels passed. The figures are HSE06's, mostly for Si, Ge and GaN, and no gate oxide or silicon nitride was checked.", "levels": "Passed in HSE06 and DD-r²SCAN, and missed in the other two. 55 of 57 were found, and missed by 0.13 eV on average (10% of the gap), and by up to 0.67. DD-r²SCAN's missed by 0.13, HISS's by 0.18 and r²SCAN's by 0.28. Differences within a host missed by 0.14 eV, which is 90% of their mean size, though those over 0.2 eV had the right sign in 93% of pairs. The only three in oxides (Ga₂O₃ and ZnO) were all about 0.4 eV too shallow (34 to 71% of their depth). HSE06's gaps of GaN and AlN are 8% too narrow, and the other hybrids' 5 to 16% too wide. Oxides' gaps may be further off.", "relaxation_energies": "Missed. 20 were too large by 0.17 eV on average (53% of the measured mean), as an offset and not a factor, and the other hybrids' were larger still. In GaN about 0.07 eV of that comes from how the measured ones are defined. Changes within a host were good to 28%, and those over 0.1 eV had the right sign in 96% of pairs. Ten phonon energies were 37% too low, largely as they leave out the ions beyond the cell.", "light": "Missed. All 16 energies were too low, by 0.45 eV on average (17%; DD-r²SCAN's missed by 12% and HISS's by 11%) and by up to 1.3 in ZnO, though changes over 0.2 eV within a host all had the right sign. Ten widths in GaN were within 11% on average, but their order was unreliable.", "cross_sections": "Missed badly. 30 of 44 got a value. The 16 that release under three times their relaxation energy were off by a median factor of 10, and by up to 10⁵. The other 14 were off by a median factor of about 6,000, and by up to 10¹⁰ or more, nearly all too low, as were all 7 at attractive centres.", "barriers": "Missed. The cross-sections' own had a value for only 11, which missed by 0.02 eV on average, or as much as their size. Of the 16 classical barriers on the curves, 8 were under 0.1 eV, and the rest were 0.12 to 2.3 eV. So a high barrier or a small cross-section here doesn't show that the real capture is slow."}, "known_error": "A random sample, of 69 levels of 25 defects, was repeated in HSE06 in a cell about twice as large, at one k-point. In gaps over 2 eV the levels moved by 0.3% of the gap on average, the relaxation energies by 1.5% of their mean and the barriers by 5% of theirs. In narrower gaps those were 1.3%, 7% and 27%, the last mostly in a few cases. Cross-sections typically moved under twofold, but at worst by over 10⁵ (in Ge). By the later, fuller set of those repeats, about one in nine distances between the minima, and one in seven Huang–Rhys factors, moved by 10% or more. Searching 26 crossings in all coordinates changed their barriers by about 20% of their mean, and lowered 5 by over 0.1 eV. In a small cell, VASP's HSE06 repeated 172 sums of the two relaxation energies to 0.3% of their mean in the wider gaps, and to 0.5% in the narrower. In one more it ended in another electronic state, and was 55% higher. A barrier that rests on an extended curve is rough. Searching 61 defects again, with three times the random moves, found a lower state at 7 of their 183 stable charges (4%).", "definitions": "Q is the mass-weighted distance along the straight line from the higher charge's minimum (x = 0) to the lower's (x = 1). A charge's relaxation energy is its energy at the other's structure above its own minimum. Its phonon energy is from the cell's curvature along Q about that minimum, and its Huang–Rhys factor counts the phonons in its relaxation. A barrier on the curves is the least classical energy at which the two states meet, with the carrier at its band's edge. Tunnelling or a crossing off the line can make a real activation energy far lower, and a repulsive centre's field adds to it. Marcus's is (released − λ)²/4λ, for the mean relaxation energy λ, where the two are within twofold. A capture is inverted if it releases more than the final charge's relaxation energy. Light's energies are vertical ones, between the level and that band's edge. They're given where they lie in the gap and both charges keep the carrier on the defect, and don't show that it glows. A width is at half height, for a Gaussian. It takes one vibration along the line for all those in the cell, and so is narrower than they would give wherever soft and stiff ones both take part. A cross-section is for direct capture by many phonons alone, into one final structure, and is the coefficient over √(3kT/m), with the density-of-states mass. It leaves out capture through excited or hydrogen-like states, other vibrations, Auger capture and light, so a real one can be far larger. The carrier is taken to be in its band, though many oxides trap holes by themselves. A host's atom between the sites, with an empty site beside it, has sometimes just swung aside by about 1 Å, with its bonds whole. A small v is a vacancy.", "notes_with_values_in_HSE06_unless_they_name_another_method": ["In this host HSE06 traps a hole with no defect, about 0.24 eV from its band's edge. So a defect binds one only by as much as its level is deeper than that.", "Some of these results are doubtful; see the notes after them."], "band_gap_eV": {"HSE06": 4.21, "DD-r²SCAN": 5.54, "HISS": 5.39, "r²SCAN": 3.02}, "level_above_valence_band_eV": {"HSE06": 1.32, "DD-r²SCAN": 2.12, "HISS": 1.93, "r²SCAN": 0.58}, "distance_between_the_minima_u½Å": {"HSE06": 2.31, "DD-r²SCAN": 2.37, "HISS": 2.42, "r²SCAN": 2.05}, "longest_move_of_an_atom_Å": {"HSE06": 0.23, "DD-r²SCAN": 0.2, "HISS": 0.18, "r²SCAN": 0.22}, "part_of_each_relaxation_energy_from_ions_beyond_the_cell_eV": 0.3, "states": [{"charge": 0, "net_spin_μB": 1, "structure_in_HSE06": "One Li lies 0.65 Å from a 4-fold site of Ga, with 3 O at 1.78 to 1.88 Å and 1 Cl at 2.27 Å. One Cl lies 0.33 Å from a 3-fold site of O, with 1 Li at 2.27 Å, 2 Ga at 2.33 to 2.35 Å and 6 O at 2.91 to 3.00 Å. Those two atoms are 2.27 Å apart.", "relaxation_is_a_rough_one_from_an_extended_curve_in": "r²SCAN", "relaxation_energy_eV": {"HSE06": 0.99, "DD-r²SCAN": 1.27, "HISS": 1.33, "r²SCAN": 0.57}, "phonon_energy_meV": {"HSE06": 37, "DD-r²SCAN": 38, "HISS": 38, "r²SCAN": 31}, "Huang_Rhys_factor": {"HSE06": 22.0, "DD-r²SCAN": 30.0, "HISS": 31.0, "r²SCAN": 12.0}}, {"charge": -1, "net_spin_μB": 0, "structure_in_HSE06": "One Li lies 0.62 Å from a 4-fold site of Ga, with 3 O at 1.81 to 1.86 Å and 1 Cl at 2.29 Å. One Cl lies 0.33 Å from a 3-fold site of O, with 1 Li at 2.29 Å, 2 Ga at 2.32 Å and 5 O at 2.90 to 2.94 Å. Those two atoms are 2.29 Å apart.", "relaxation_energy_eV": {"HSE06": 1.36, "DD-r²SCAN": 1.43, "HISS": 1.48, "r²SCAN": 1.14}, "phonon_energy_meV": {"HSE06": 42, "DD-r²SCAN": 43, "HISS": 43, "r²SCAN": 41}, "Huang_Rhys_factor": {"HSE06": 29.0, "DD-r²SCAN": 30.0, "HISS": 31.0, "r²SCAN": 24.0}}], "electron_capture": {"reaction": "Cl_O–Li_Ga(0) + e⁻ → Cl_O–Li_Ga(-1)", "centre": "neutral", "energy_released_eV": {"HSE06": 2.89, "DD-r²SCAN": 3.43, "HISS": 3.46, "r²SCAN": 2.44}, "Marcus's_barrier_eV": {"HSE06": 0.62, "DD-r²SCAN": 0.8, "HISS": 0.75}, "emitted_light_eV": {"HSE06": 1.53, "DD-r²SCAN": 1.99, "HISS": 1.98, "r²SCAN": 1.3}, "its_width_at_0_K_eV": {"HSE06": 0.63, "DD-r²SCAN": 0.63, "HISS": 0.63, "r²SCAN": 0.62}, "absorbed_light_that_frees_the_carrier_eV": {"HSE06": 3.88, "DD-r²SCAN": 4.7, "HISS": 4.8}, "doubts_on_the_cross_section": "The coupling along the line is very weak, as it is where symmetry forbids it, so other vibrations, or a band just past the edge, may carry the capture.", "direct_multiphonon_cross_section_at_300_K_cm²": {"HSE06": 3.3e-22, "DD-r²SCAN": "under 1e-24", "HISS": 1.3e-24, "r²SCAN": 2.4e-21}, "in_HSE06": {"coupling_eV_per_u½Å": 0.0021, "coupling_taken_at": "Cl_O–Li_Ga(0)", "Sommerfeld_factor_at_300_K": 1.0, "coefficient_at_300_K_cm³_per_s": 7.5e-15, "cross_section_cm²": {"150 K": 4.8e-23, "450 K": 1.9e-21}, "its_activation_energy_near_300_K_eV": 0.1}}, "hole_capture": {"reaction": "Cl_O–Li_Ga(-1) + h⁺ → Cl_O–Li_Ga(0)", "centre": "attractive", "energy_released_eV": {"HSE06": 1.32, "DD-r²SCAN": 2.12, "HISS": 1.93, "r²SCAN": 0.58}, "barrier_rests_on_an_extended_curve_in": "HSE06, DD-r²SCAN, HISS and r²SCAN", "barrier_on_the_curves_eV": {"HSE06": 0.01, "HISS": 0.08, "r²SCAN": 0.0}, "Marcus's_barrier_eV": {"HSE06": 0.0, "DD-r²SCAN": 0.11, "HISS": 0.05}, "emitted_light_eV": {"HSE06": 0.33, "DD-r²SCAN": 0.85, "HISS": 0.59}, "its_width_at_0_K_eV": {"DD-r²SCAN": 0.56}, "absorbed_light_that_frees_the_carrier_eV": {"HSE06": 2.68, "DD-r²SCAN": 3.55, "HISS": 3.41, "r²SCAN": 1.72}, "doubts_on_the_cross_section": "A value over 1.1e-14 cm² passes what s-wave scattering allows at 300 K, so it only shows that the capture is very fast.", "direct_multiphonon_cross_section_at_300_K_cm²": {"HSE06": 3.1e-13, "DD-r²SCAN": 7.6e-15, "HISS": 6.5e-14, "r²SCAN": 4.4e-13}, "its_range_among_the_hybrids_in_decades": 1.6, "in_HSE06": {"coupling_eV_per_u½Å": 0.025, "coupling_taken_at": "Cl_O–Li_Ga(0)", "Sommerfeld_factor_at_300_K": 28.0, "coefficient_at_300_K_cm³_per_s": 1.9e-06, "cross_section_cm²": {"150 K": 6.1e-13, "450 K": 2.1e-13}, "its_activation_energy_near_300_K_eV": -0.03}}, "agreement_between_methods": {"the_level_lies": {"in the gap's lower half": "HSE06, DD-r²SCAN, HISS and r²SCAN"}, "the_lower_barrier_on_the_curves_is": {"the hole's": "HSE06, DD-r²SCAN, HISS and r²SCAN"}, "the_electron's_capture_is": {"inverted": "HSE06, DD-r²SCAN, HISS and r²SCAN"}, "the_hole's_capture_is": {"inverted": "HSE06, DD-r²SCAN, HISS and r²SCAN"}, "range_of_λ_among_the_hybrids_as_percent_of_its_mean": 18}, "atoms_in_HSE06": {"orbital_that_takes_the_carrier": "By Löwdin's projections at x = 0.5 and one k-point, which can make like atoms differ, it has 70% on O3 (mostly p) and 13% on O4 (mostly p), and 2% on the half of the atoms that is furthest from the defect.", "columns": "atom | place at x = 0, in Å from the defect's middle | move to x = 1, in Å | moments at x = 0 and 1, in μB | Bader charges likewise", "nearest_atoms": ["Li1 | -0.41 -0.06 -1.06 | -0.06 0.09 0.04 | 0.00 0.00 | 0.88 0.88", "Cl1 | 0.41 0.06 1.06 | 0.03 -0.02 0.03 | 0.01 0.00 | -0.66 -0.66", "O1 | -1.33 -1.55 -0.79 | 0.00 0.01 0.00 | 0.00 0.00 | -1.38 -1.37", "O2 | 1.21 0.04 -1.88 | -0.03 0.00 0.00 | 0.00 0.00 | -1.37 -1.37", "O3 | -1.26 1.62 -0.90 | -0.07 -0.01 0.12 | 0.75 0.00 | -0.84 -1.37", "Ga1 | -0.17 1.67 2.63 | -0.01 0.01 -0.03 | 0.00 0.00 | 2.01 2.00", "Ga2 | -0.17 -1.61 2.60 | 0.00 0.00 0.01 | 0.00 0.00 | 2.01 2.00", "O4 | -0.70 1.56 -3.29 | 0.06 -0.01 -0.22 | 0.15 0.00 | -1.26 -1.34", "O5 | -0.65 -1.46 -3.50 | 0.00 -0.01 -0.01 | 0.00 0.00 | -1.34 -1.34", "Ga3 | 1.32 1.51 -3.15 | -0.04 0.01 0.00 | 0.00 0.00 | 2.04 2.04", "Ga4 | -0.18 3.10 -0.43 | -0.10 -0.09 -0.01 | 0.01 0.00 | 1.98 1.97", "Ga5 | -3.24 1.56 -1.09 | 0.10 0.01 0.05 | 0.01 0.00 | 2.05 2.04", "O6 | -3.02 3.10 -2.48 | 0.01 0.03 -0.02 | 0.00 0.00 | -1.34 -1.35", "O7 | -5.08 1.57 -1.75 | 0.05 0.00 0.00 | 0.00 0.00 | -1.35 -1.35"]}, "curves_in_HSE06": {"columns": "x | Q in u½Å | the cell's energy in eV above its own minimum, of Cl_O–Li_Ga(0) | of Cl_O–Li_Ga(-1). Brackets mark a point that the curve leaves out, as one charge's electrons are changing their state there or before it, and a dash one that wasn't obtained.", "points": ["-1.65 | -3.80 | 2.622 | (6.830)", "-1.23 | -2.84 | 1.414 | (5.116)", "-0.82 | -1.89 | 0.608 | 3.465", "-0.40 | -0.93 | 0.145 | 2.081", "0.00 | 0.00 | 0.000 | 1.065", "0.25 | 0.58 | 0.054 | 0.604", "0.50 | 1.15 | 0.212 | 0.271", "0.75 | 1.73 | 0.460 | 0.069", "1.00 | 2.31 | (0.693) | 0.000", "1.36 | 3.13 | (0.972) | 0.146", "1.72 | 3.97 | (1.480) | 0.611", "2.08 | 4.81 | – | 1.414", "2.45 | 5.65 | – | 2.618"]}, "host_crystal": {"primitive_cell_Å": ["0.0000 3.0398 0.0000", "-1.3888 0.0000 5.6410", "6.1283 -1.5199 0.0022"], "supercell_matrix": [[-2, -2, -1], [-4, 1, 0], [1, -1, -2]], "nearest_image_Å": 12.6, "means_over_directions_in_r²SCAN": {"optical_permittivity": 3.78, "static_permittivity": 11.0, "mean_longitudinal_optical_phonon_meV": 80}, "masses_of_one_band_and_valley_in_HSE06": {"electron": {"density_of_states": 0.27, "harmonic_mean": 0.27}, "hole": {"density_of_states": 3.7, "harmonic_mean": 3.6}}}, "notes_on_the_results": {"notes_with_values_in_HSE06_unless_they_name_another_method": ["In HSE06 the carrier changes its orbital on the defect between the minima. The curves keep to one orbital, so barriers beyond that change are less sure."]}, "run_times": ["HSE06 relaxation and search for lower electronic states in our DFT code, 3 runs (170 atoms): 23 to 32 s each on one H100.", "HSE06 in our DFT code: both charges' relaxations, the points of both curves, and the searches for lower electronic states (170 atoms): 281 s on one H100.", "HSE06 relaxation of the perfect supercell, and band edges in the primitive cell, in our DFT code (170 atoms): 19 s on one H200.", "HSE06 electron–phonon couplings with the band edges in our DFT code (170 atoms): 169 s on one H100.", "DD-r²SCAN in our DFT code: both charges' relaxations, the points of both curves, and the searches for lower electronic states (170 atoms): 398 s on one H100.", "DD-r²SCAN relaxation of the perfect supercell, and band edges in the primitive cell, in our DFT code (170 atoms): 17 s on one H200.", "HISS in our DFT code: both charges' relaxations, the points of both curves, and the searches for lower electronic states (170 atoms): 283 s on one H100.", "HISS relaxation of the perfect supercell, and band edges in the primitive cell, in our DFT code (170 atoms): 51 s on one H200.", "r²SCAN in our DFT code: both charges' relaxations, the points of both curves, and the searches for lower electronic states (170 atoms): 954 s on 32 vCPUs (Intel Xeon 6975P-C).", "r²SCAN relaxation of the perfect supercell, and band edges in the primitive cell, in our DFT code (170 atoms): 20 s on 32 vCPUs (AMD EPYC)."]}